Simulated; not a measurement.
{"formula": "MgMnV(PO4)2F2", "space_group": "P1", "property": "Bader charges", "method": {"name": "r²SCAN+U (U = 1.7 eV on Mn and 1 eV on V), with Bader's analysis of the density", "program": "our DFT code", "known_error": "In our tests on over 100 crystals, our DFT code's and VASP's mean charges of an element differed by 0.01 e in the median, and by about 0.3 e at most, in perchlorates, where our DFT code's match a calculation with all the electrons."}, "notes": ["Sites are numbered by element in the order of the structure's list, and are given only where an element's atoms differ by 0.05 e or more.", "A Bader charge is not an oxidation state: in a salt it's usually smaller, and in an alloy it also counts how the atoms share the space.", "Our own script averages the atoms' charges, and gives any maximum of the density on a bond between two like atoms of a non-metal or metalloid to those atoms.", "The remaining notes are on the crystal's structure and ground state.", "In our tests on oxides, the gap in r²SCAN with a U missed measured ones by 0.5 eV on average, and was about as often too wide as too narrow.", "r²SCAN+U can choose the wrong magnetic order, or give one to a crystal that really has none."], "caution": "The crystal's structure or ground state is in some doubt; see the notes after the results.", "structure": {"cell": {"a": 5.265, "b": 5.277, "c": 7.464, "alpha": 105.65, "beta": 109.98, "gamma": 97.18}, "sites": [["Mg", "1a", 0, 0, 0], ["Mn", "1a", 0.411, 0.0818, 0.7997], ["V", "1a", -0.0662, 0.5943, 0.3315], ["P", "1a", 0.3063, 0.6287, 0.0582], ["P", "1a", 0.5715, 0.5413, 0.5961], ["O", "1a", 0.1118, 0.7366, 0.1668], ["O", "1a", 0.2737, 0.4823, 0.4372], ["O", "1a", 0.2501, 0.7733, 0.9007], ["O", "1a", 0.2192, 0.3184, 0.9714], ["O", "1a", 0.6019, 0.3645, 0.7243], ["O", "1a", 0.68, 0.8409, 0.7302], ["O", "1a", 0.6146, 0.7227, 0.1986], ["O", "1a", 0.7584, 0.4771, 0.4705], ["F", "1a", 0.078, -0.0619, 0.5223], ["F", "1a", 0.7995, 0.2394, 0.112]], "relaxed_in": "r²SCAN+U (U = 1.7 eV on Mn and 1 eV on V)", "starting_structure": "a calculated one from the Materials Project"}, "values": {"mean_charges_e": {"Mg": 1.78, "Mn": 1.64, "V": 2.35, "P": 3.89, "O": -1.5, "F": -0.76}, "charges_of_unlike_sites_e": {"O1": -1.52, "O2": -1.46, "O3": -1.59, "O4": -1.59, "O5": -1.53, "O6": -1.58, "O7": -1.46, "O8": -1.3, "F1": -0.7, "F2": -0.81}, "mean_basin_volumes_Å3": {"Mg": 5.1, "Mn": 9.7, "V": 6.9, "P": 2.8, "O": 15.6, "F": 14.3}}, "ground_state": {"method": "r²SCAN+U", "program": "our DFT code", "energy_above_hull_meV_per_atom": 61, "magnetic_order": "antiferromagnetic"}, "notes_on_the_results": {"notes": ["The remaining notes are on the crystal's structure and ground state.", "The crystal's relaxation moved far from the starting structure.", "Another structure of this formula, one from the Materials Project in space group P-1, lies 6 meV per atom below the crystal."]}, "run_times": {"this_property": ["Our DFT code, r²SCAN+U single point with Bader charges (30 atoms, 135 k-points, spin-polarised): 3.0 min on 16 vCPUs (Intel Xeon)."]}}